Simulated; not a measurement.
{"subject": "A step of wet etching: the Ta–O bond of TaO(OH)₂–OTaO(OH)₂, attacked in water by HF₂⁻, with no further water molecules", "context": "The cluster is a free molecule that stands for one site of Ta₂O₅, with no lattice to hold it. A metal starts with at most four neighbours here, fewer than it has in many solids, and so may react far more easily than its film. Its levels include its uptake of water, which is taken to be fast, so they aren't like for like with a nonmetal's. It can take up only the case's own few waters, which it shares with any second metal, so it may still have too few. The etchant is met in buffered and dilute HF. Clusters and etchants are crossed systematically, so this needn't be a workable etch, and one step's rate isn't a film's etch rate.", "cluster_smiles": "[O]=[Ta]([OH])([OH])[O:2][Ta:1](=[O])([OH])[OH]", "etchant_smiles": "[F-:3].F", "numbered_atoms": "1 is the centre, 2 leaves it, and 3 or an atom like it attacks. Protons on N, O, S and halogens are free to move, so the names are of the starting forms.", "total_charge": -1, "method": {"search": "A learned potential (OrbMol-v2), with a correction for the solvent that we fitted to DFT, searched at random for the complexes, intermediates and saddles, with protons passing directly or by way of the other molecules. It kept only paths on which the named etchant breaks the named bond, though a water may bind the centre too, and which leave the cluster's other bonds whole. So an attack by another of the molecules, on another bond or on a capping group may be faster. It also left out structures with a further bridge to a metal, which can be much lower. Most of that search ran on a quicker network that we taught to copy the potential, which then refined the lowest. A second search tried more of the waters on each metal, and other ways of sharing them and their protons, at the minima and saddles of the likelier paths, and a third did so again at those that then seemed to decide the barrier. DFT converged those that seemed clearly lower, and ωB97M-V chose among them. B3LYP-D4 binds each of a metal's ligands about 10 kJ/mol more weakly than ωB97M-V. That, and its liking for H₃O⁺, were then allowed for in choosing those forms, the paths and the side wells. All structures are closed shells, so no path by way of radicals, or of the solid's own electrons and holes, was searched.", "structures_and_vibrations": "B3LYP-D4 in PySCF, in a C-PCM continuum of water with SMD's radii (but at least 2 Å for metals), then converged the lowest candidates, followed each saddle downhill to both its ends by relaxations in short steps, and gave the vibrations, by differences of its forces. Its basis is def2-SVP on H to F, and def2-TZVP on heavier atoms without the main groups' f functions, with diffuse functions on N, chalcogens and halogens. Every structure, vibration and energy here is from DFT or beyond. ", "energies": "Final energies are single points by PySCF, in the def2-TZVPD basis with density fitting, in SMD's continuum of water at 25 °C, with SMD18's radii for Br and I and at least 2 Å for each metal. Elements past Kr have def2's scalar-relativistic core potentials, and there is no other relativity, no spin–orbit coupling and no counterpoise correction. The second continuum is C-PCM, with 1.2 times the van der Waals radii (1.32 Å for H, and at least 2.4 Å for metals) and no surface tensions. The values in a vacuum are on the same structures. There most ions with two or more negative charges don't bind their last electrons, which only the basis holds in. CCSD(T) is a composite estimate of its basis limit in a vacuum, with ωB97M-V's solvation energy added: Hartree–Fock in quadruple zeta, MP2's correlation extrapolated from triple and quadruple zeta (both by PySCF), and Psi4's DLPNO-CCSD(T) less its local MP2 in triple zeta, with its normal cut-offs, but for a tight one on pairs and looser ones on triples. The bases are jun-cc-pV(n+d)Z for H, B to F and Al to Cl, cc-pwCVnZ for the d block, and aug-cc-pwCVnZ less its highest diffuse shell for the heavier p block, with core potentials from Cu on. The d block's outer cores and the heavier p block's d shells are correlated, and other cores are frozen. On 14 small reactions of ours, the local approximation was 0.014 eV (0.6% of their mean size) from canonical CCSD(T) on average, and at most 0.04 eV (3%), and bound every complex a little too weakly.", "charges_and_bond_orders": "Charges, Wiberg's bond orders (both in intrinsic atomic orbitals) and frontier levels are ωB97M-V's in SMD. Atoms are numbered by their lines in that point's own structure, and angles are in degrees.", "free_energies": "A free energy adds to each method's energy the zero-point and thermal terms of a rigid rotor and harmonic oscillator, with Grimme's free-rotor entropy for soft modes, at 1 mol/L. Each state is the lowest arrangement that was found for it, with no symmetry number or entropy of conformers, so values are for one bond. Changes of conformer and of hydrogen bonds, the moves of protons away from an intermediate's centre or within the reactants' and products' complexes, and a metal's uptake of water are all taken to be fast.", "barriers_and_rates": "The barrier is the largest rise in free energy along the path, from the separate reactants, their complex, or any intermediate that is reached before that rise's top. B3LYP-D4, with estimated thermal terms, judges which minima off the path are so reached. But where such a minimum seemed deep enough to raise the barrier, and its way in lay within about 30 kJ/mol of that top, ωB97M-V at 25 °C settles it for all methods. Every method's barrier is along the path that is lowest by ωB97M-V, which needn't be its own lowest. Rates are Eyring's, with no tunnelling or recrossing. The continuum is that of pure water at 25 °C at every temperature, which is a rough stand-in for a hot or concentrated bath, and its own entropy is counted in the energy. Bringing molecules together costs a gas's entropy here, so a barrier from the separate reactants probably grows too fast with temperature, by roughly 15 kJ/mol in 100 K, and these rates give no reliable activation energy."}, "known_errors": "These calculations missed their check against measurements, in every method. On 31 measured rates of molecules in water, ωB97M-V's barriers are 13 kJ/mol (17%) off on average, which is over a hundredfold in rate. It orders 49 of 53 clearly different pairs of molecules' rates rightly, but its differences are about as far off as the measured ones are large. Against 19 etch rates of Si, Ge and their compounds, each taken as one site's barrier, it's 27 kJ/mol (30%) off, and orders only 16 of 21 clear pairs rightly, so it doesn't predict selectivities. Its 22 activation energies are 30 kJ/mol (51%) too low on average. No molecule tested an oxidation, fluoride's attack on Si, or any bond of Si or Ge but Si–O, and nothing tested HfO₂, ZrO₂, a low-k film or any III–V compound but AlN. For metals, ωB97M-V's barriers are 15 kJ/mol (29%) too low on average for eight exchanges on dissolved Al and Ga. Against nine etch rates of metals' oxides they are 44 (54%) too low, and order only 8 of 14 clear pairs rightly. The continuum alone hydrates a small ion too weakly, so with few waters the separate reactants lie too high, by tens of kJ/mol where there are none, and the levels above them are too low. The barrier can still be much higher, with so little water to carry a proton or hydrate the group that leaves. In our own tests, three new searches in place of the one, with an earlier and less thorough way of following them up, moved 102 barriers by 4 kJ/mol (6%) on average, 13 of them by over 10, and by at most 26. Converging and vibrating the structures again in a triple-zeta basis on every atom moved 21 smaller cases' barriers by 1.2 kJ/mol (1.4%) on average, and by at most 4. The forces leave out the grid's response. Adding it, on a finer grid, moved 34 structures' free energies by 0.3 kJ/mol on average (0.4% of a typical barrier), and by at most 3.", "separate_reactants": {"about": "The zero of every level is the cluster alone at 1 mol/L, and the etchant together with its waters at 1 mol/L, each in the continuum. Its metal has taken up no more water there, so the other levels include any that it then binds.", "cluster": {"centre": "Ta6", "centre's_charge": 2.02, "centre's_neighbours": [{"atoms": "Ta6–O5", "group": "O(Ta), which leaves", "length_ang": 1.925, "bond_order": 0.86, "charge": -0.82, "hydrogen_bonds_accepted": 0}, {"atoms": "Ta6–O7", "group": "O", "length_ang": 1.758, "bond_order": 1.72, "charge": -0.82, "hydrogen_bonds_accepted": 0, "angle_from_the_leaving_atom": 108}, {"atoms": "Ta6–O8", "group": "OH", "length_ang": 1.923, "bond_order": 0.92, "charge": -0.82, "hydrogen_bonds_accepted": 0, "angle_from_the_leaving_atom": 110}, {"atoms": "Ta6–O9", "group": "OH", "length_ang": 1.923, "bond_order": 0.91, "charge": -0.82, "hydrogen_bonds_accepted": 0, "angle_from_the_leaving_atom": 110}], "highest_filled_eV": -11.182, "lowest_empty_eV": 0.544}, "etchant_with_its_waters": {"molecules": "HF₂⁻", "highest_filled_eV": -11.583}}, "mechanism": "binding first: the metal takes a new group, beside its waters or in place of one, and the bond breaks afterwards", "lowest_path_found": [{"point": "the reactants' complex", "molecules": "Ta₂H₄O₇ + HF₂⁻", "free_energy_at_25_C_kJ_per_mol": {"ωB97M-V": 0.5, "PBE0-D3(BJ)": -3.9, "r²SCAN-D4": -8.8, "LC-ωPBE-D3(BJ)": 4.8, "ωB97M-V in C-PCM": -2.2}, "energy_without_thermal_terms_by_ωB97M-V_kJ_per_mol": -45.9, "centre": "Ta6", "centre's_charge": 2.0, "centre's_neighbours": [{"atoms": "Ta6–O5", "group": "O(Ta), which leaves", "length_ang": 1.93, "bond_order": 0.86, "charge": -0.83, "hydrogen_bonds_accepted": 0}, {"atoms": "Ta6–O7", "group": "O", "length_ang": 1.766, "bond_order": 1.69, "charge": -0.83, "hydrogen_bonds_accepted": 0, "angle_from_the_leaving_atom": 109}, {"atoms": "Ta6–O8", "group": "OH", "length_ang": 1.926, "bond_order": 0.9, "charge": -0.83, "hydrogen_bonds_accepted": 0, "angle_from_the_leaving_atom": 110}, {"atoms": "Ta6–O9", "group": "OH", "length_ang": 1.909, "bond_order": 0.96, "charge": -0.84, "hydrogen_bonds_accepted": 0, "angle_from_the_leaving_atom": 111}]}, {"point": "saddle 1", "what": "Between the two ends of its descents, Ta6–F11 forms and H16 moves from F11 to F10.", "unstable_mode_per_cm": "87i", "that_mode_mostly_changes": ["Ta6–F11"], "free_energy_at_25_C_kJ_per_mol": {"ωB97M-V": 9.9, "PBE0-D3(BJ)": 8.6, "r²SCAN-D4": 0.8, "LC-ωPBE-D3(BJ)": 16.1, "ωB97M-V in C-PCM": 0.9}, "energy_without_thermal_terms_by_ωB97M-V_kJ_per_mol": -40.0, "centre": "Ta6", "centre's_charge": 1.99, "centre's_neighbours": [{"atoms": "Ta6–O5", "group": "O(Ta), which leaves", "length_ang": 1.924, "bond_order": 0.86, "charge": -0.83, "hydrogen_bonds_accepted": 0}, {"atoms": "Ta6–O7", "group": "O", "length_ang": 1.76, "bond_order": 1.72, "charge": -0.81, "hydrogen_bonds_accepted": 0, "angle_from_the_leaving_atom": 108}, {"atoms": "Ta6–O8", "group": "OH", "length_ang": 1.932, "bond_order": 0.9, "charge": -0.84, "hydrogen_bonds_accepted": 0, "angle_from_the_leaving_atom": 112}, {"atoms": "Ta6–O9", "group": "OH", "length_ang": 1.924, "bond_order": 0.91, "charge": -0.82, "hydrogen_bonds_accepted": 0, "angle_from_the_leaving_atom": 111}, {"atoms": "Ta6–F11", "group": "FH", "length_ang": 3.118, "bond_order": 0.04, "charge": -0.63, "hydrogen_bonds_accepted": 1, "angle_from_the_leaving_atom": 83}], "other_changing_bonds": [{"atoms": "F10–H16", "length_ang": 1.171, "bond_order": 0.38}, {"atoms": "F11–H16", "length_ang": 1.114, "bond_order": 0.43}]}, {"point": "intermediate 1", "what": "an intermediate with the bond whole, and a new group other than water on the metal", "molecules": "Ta₂H₅O₇F + F⁻", "free_energy_at_25_C_kJ_per_mol": {"ωB97M-V": -50.5, "PBE0-D3(BJ)": -46.4, "r²SCAN-D4": -58.8, "LC-ωPBE-D3(BJ)": -46.5, "ωB97M-V in C-PCM": -64.2}, "energy_without_thermal_terms_by_ωB97M-V_kJ_per_mol": -104.3, "centre": "Ta6", "centre's_charge": 2.0, "centre's_neighbours": [{"atoms": "Ta6–O5", "group": "O(Ta), which leaves", "length_ang": 1.963, "bond_order": 0.76, "charge": -0.83, "hydrogen_bonds_accepted": 0}, {"atoms": "Ta6–O7", "group": "O", "length_ang": 1.761, "bond_order": 1.71, "charge": -0.81, "hydrogen_bonds_accepted": 0, "angle_from_the_leaving_atom": 109}, {"atoms": "Ta6–O8", "group": "OH", "length_ang": 1.955, "bond_order": 0.84, "charge": -0.85, "hydrogen_bonds_accepted": 0, "angle_from_the_leaving_atom": 145}, {"atoms": "Ta6–O9", "group": "OH₂", "length_ang": 2.132, "bond_order": 0.45, "charge": -0.75, "hydrogen_bonds_accepted": 0, "angle_from_the_leaving_atom": 83}, {"atoms": "Ta6–F10", "group": "F", "length_ang": 1.954, "bond_order": 0.65, "charge": -0.57, "hydrogen_bonds_accepted": 0, "angle_from_the_leaving_atom": 89}]}, {"point": "saddle 2", "what": "Between the two ends of its descents, Ta6–F10 forms and H12 moves from F10 to O1.", "unstable_mode_per_cm": "83i", "that_mode_mostly_changes": ["Ta6–F10"], "free_energy_at_25_C_kJ_per_mol": {"ωB97M-V": -51.2, "PBE0-D3(BJ)": -40.3, "r²SCAN-D4": -54.8, "LC-ωPBE-D3(BJ)": -43.3, "ωB97M-V in C-PCM": -70.8}, "energy_without_thermal_terms_by_ωB97M-V_kJ_per_mol": -99.3, "note": "By ωB97M-V, with the thermal terms, it lies under a neighbouring minimum, and so is no barrier from that side.", "centre": "Ta6", "centre's_charge": 1.95, "centre's_neighbours": [{"atoms": "Ta6–O5", "group": "O(Ta), which leaves", "length_ang": 2.037, "bond_order": 0.61, "charge": -0.83, "hydrogen_bonds_accepted": 0}, {"atoms": "Ta6–O7", "group": "O", "length_ang": 1.768, "bond_order": 1.67, "charge": -0.84, "hydrogen_bonds_accepted": 0, "angle_from_the_leaving_atom": 103}, {"atoms": "Ta6–O8", "group": "OH", "length_ang": 1.992, "bond_order": 0.73, "charge": -0.9, "hydrogen_bonds_accepted": 0, "angle_from_the_leaving_atom": 151}, {"atoms": "Ta6–O9", "group": "OH", "length_ang": 1.963, "bond_order": 0.82, "charge": -0.86, "hydrogen_bonds_accepted": 0, "angle_from_the_leaving_atom": 91}, {"atoms": "Ta6–F10", "group": "FH", "length_ang": 3.13, "bond_order": 0.04, "charge": -0.57, "hydrogen_bonds_accepted": 0, "angle_from_the_leaving_atom": 78}, {"atoms": "Ta6–F11", "group": "F", "length_ang": 1.982, "bond_order": 0.59, "charge": -0.61, "hydrogen_bonds_accepted": 0, "angle_from_the_leaving_atom": 83}], "other_changing_bonds": [{"atoms": "O1–H12", "length_ang": 1.444, "bond_order": 0.23}, {"atoms": "F10–H12", "length_ang": 1.002, "bond_order": 0.57}]}, {"point": "intermediate 2", "what": "an intermediate with the bond whole, and a new group other than water on the metal", "molecules": "Ta₂H₅O₇F₂⁻", "free_energy_at_25_C_kJ_per_mol": {"ωB97M-V": -115.3, "PBE0-D3(BJ)": -95.9, "r²SCAN-D4": -114.3, "LC-ωPBE-D3(BJ)": -105.8, "ωB97M-V in C-PCM": -138.1}, "energy_without_thermal_terms_by_ωB97M-V_kJ_per_mol": -175.0, "centre": "Ta6", "centre's_charge": 1.95, "centre's_neighbours": [{"atoms": "Ta6–O5", "group": "O(Ta), which leaves", "length_ang": 2.019, "bond_order": 0.65, "charge": -0.84, "hydrogen_bonds_accepted": 0}, {"atoms": "Ta6–O7", "group": "O", "length_ang": 1.774, "bond_order": 1.66, "charge": -0.84, "hydrogen_bonds_accepted": 0, "angle_from_the_leaving_atom": 100}, {"atoms": "Ta6–O8", "group": "OH", "length_ang": 1.976, "bond_order": 0.79, "charge": -0.88, "hydrogen_bonds_accepted": 0, "angle_from_the_leaving_atom": 92}, {"atoms": "Ta6–O9", "group": "OH₂", "length_ang": 2.433, "bond_order": 0.2, "charge": -0.75, "hydrogen_bonds_accepted": 0, "angle_from_the_leaving_atom": 83}, {"atoms": "Ta6–F10", "group": "F", "length_ang": 1.986, "bond_order": 0.58, "charge": -0.61, "hydrogen_bonds_accepted": 0, "angle_from_the_leaving_atom": 86}, {"atoms": "Ta6–F11", "group": "F", "length_ang": 1.977, "bond_order": 0.59, "charge": -0.6, "hydrogen_bonds_accepted": 0, "angle_from_the_leaving_atom": 160}]}, {"point": "held point 1", "what": "No lower saddle was found for this part, in which Ta6–O5 breaks. In its place this is the structure relaxed with O5–Ta6 held apart, from which DFT falls to the bonded side when it's let go.", "force_left_on_that_bond_eV_per_ang": 0.05, "free_energy_at_25_C_kJ_per_mol": {"ωB97M-V": -63.5, "PBE0-D3(BJ)": -51.8, "r²SCAN-D4": -65.9, "LC-ωPBE-D3(BJ)": -57.7, "ωB97M-V in C-PCM": -76.2}, "energy_without_thermal_terms_by_ωB97M-V_kJ_per_mol": -116.3, "centre": "Ta6", "centre's_charge": 2.02, "centre's_neighbours": [{"atoms": "Ta6–O5", "group": "O(Ta), which leaves", "length_ang": 3.738, "bond_order": 0, "charge": -0.82, "hydrogen_bonds_accepted": 0}, {"atoms": "Ta6–O7", "group": "O", "length_ang": 1.764, "bond_order": 1.69, "charge": -0.83, "hydrogen_bonds_accepted": 0, "angle_from_the_leaving_atom": 169}, {"atoms": "Ta6–O8", "group": "OH", "length_ang": 2.018, "bond_order": 0.66, "charge": -0.86, "hydrogen_bonds_accepted": 1, "angle_from_the_leaving_atom": 79}, {"atoms": "Ta6–O9", "group": "OH", "length_ang": 1.96, "bond_order": 0.83, "charge": -0.86, "hydrogen_bonds_accepted": 0, "angle_from_the_leaving_atom": 68}, {"atoms": "Ta6–F10", "group": "F", "length_ang": 1.97, "bond_order": 0.61, "charge": -0.59, "hydrogen_bonds_accepted": 0, "angle_from_the_leaving_atom": 84}, {"atoms": "Ta6–F11", "group": "F", "length_ang": 1.971, "bond_order": 0.61, "charge": -0.59, "hydrogen_bonds_accepted": 0, "angle_from_the_leaving_atom": 71}]}, {"point": "the products' complex", "molecules": "TaH₂O₃F₂⁻ + TaH₃O₄", "free_energy_at_25_C_kJ_per_mol": {"ωB97M-V": -64.3, "PBE0-D3(BJ)": -56.3, "r²SCAN-D4": -69.7, "LC-ωPBE-D3(BJ)": -57.0, "ωB97M-V in C-PCM": -73.2}, "energy_without_thermal_terms_by_ωB97M-V_kJ_per_mol": -123.4, "centre": "Ta6", "centre's_charge": 2.04, "centre's_neighbours": [{"atoms": "Ta6–O5", "group": "OH(Ta), which leaves", "length_ang": 3.992, "bond_order": 0, "charge": -0.84, "hydrogen_bonds_accepted": 0}, {"atoms": "Ta6–O7", "group": "O", "length_ang": 1.774, "bond_order": 1.6, "charge": -0.81, "hydrogen_bonds_accepted": 1}, {"atoms": "Ta6–O8", "group": "OH", "length_ang": 1.944, "bond_order": 0.85, "charge": -0.87, "hydrogen_bonds_accepted": 0}, {"atoms": "Ta6–O9", "group": "OH", "length_ang": 2.002, "bond_order": 0.71, "charge": -0.84, "hydrogen_bonds_accepted": 1}, {"atoms": "Ta6–F10", "group": "F", "length_ang": 1.977, "bond_order": 0.61, "charge": -0.6, "hydrogen_bonds_accepted": 0}, {"atoms": "Ta6–F11", "group": "F", "length_ang": 1.974, "bond_order": 0.61, "charge": -0.59, "hydrogen_bonds_accepted": 0}]}], "barrier": {"at_25_C_kJ_per_mol": {"ωB97M-V": 51.8, "PBE0-D3(BJ)": 44.1, "r²SCAN-D4": 48.4, "LC-ωPBE-D3(BJ)": 48.8, "ωB97M-V in C-PCM": 64.9}, "range_over_the_methods_kJ_per_mol": 20.8, "that_range_as_percent_of_ωB97M-V's_barrier": 40, "by_ωB97M-V_it_runs": "from intermediate 2 to held point 1", "its_parts_by_ωB97M-V_kJ_per_mol": {"energy_in_a_vacuum": 39.5, "the_continuum": 19.1, "zero_point_energy": -5.8, "thermal_enthalpy": -1.1, "minus_T_times_entropy": 0.1}, "the_same_rise_by_the_structures'_B3LYP-D4_kJ_per_mol": 45.7}, "rates": [{"celsius": 25, "barrier_by_ωB97M-V_kJ_per_mol": 51.8, "log10_of_the_rate_per_second_with_1_mol_per_L_of_etchant": {"ωB97M-V": 3.7, "PBE0-D3(BJ)": 5.1, "r²SCAN-D4": 4.3, "LC-ωPBE-D3(BJ)": 4.2, "ωB97M-V in C-PCM": 1.4}}, {"celsius": 80, "barrier_by_ωB97M-V_kJ_per_mol": 52.2, "log10_of_the_rate_per_second_with_1_mol_per_L_of_etchant": {"ωB97M-V": 5.1, "PBE0-D3(BJ)": 6.3, "r²SCAN-D4": 5.6, "LC-ωPBE-D3(BJ)": 5.5, "ωB97M-V in C-PCM": 3.1}}], "net_reaction": {"about": "That bond's reaction with the neutral reagent, between separate molecules in the continuum with no explicit water, each at 1 mol/L but for water, which is pure. Against eight measured equilibria, ωB97M-V's net reactions are 28 kJ/mol (109%) too favourable for the four in which HF replaces a borate's OH, and 6 (47%) off on average for the rest. Against the NBS tables (Wagman et al., J. Phys. Chem. Ref. Data 11, Suppl. 2, 1982), ωB97M-V in SMD hydrates a lone HF 14 kJ/mol (43%) too weakly, and a water 4 kJ/mol (16%) too strongly, which by itself makes the side with HF too high.", "smiles": "F + [O]=[Ta]([OH])([OH])[O][Ta](=[O])([OH])[OH] >> [O]=[Ta]([OH])([OH])[F] + [O]=[Ta]([OH])([OH])[OH]", "free_energy_at_25_C_kJ_per_mol": {"ωB97M-V": -27.2, "PBE0-D3(BJ)": -24.6, "r²SCAN-D4": -29.8, "LC-ωPBE-D3(BJ)": -27.6, "CCSD(T)": -17.4, "ωB97M-V in C-PCM": -20.1}, "energy_without_thermal_terms_by_ωB97M-V_kJ_per_mol": -15.5}, "starts_in_the_search": 10374, "doubts": ["Some of these results are doubtful; see the notes after them."], "series": ["MO(OH)₂–OMO(OH)₂, in which what changes is the element M", "TaO(OH)₂–OTaO(OH)₂ with each etchant"], "structures_ang": {"the separate cluster": ["O -0.142 1.440 -2.378", "Ta -0.532 1.682 -0.681", "O -2.404 2.093 -0.513", "O 0.510 3.146 0.005", "O -0.118 0.062 0.274", "Ta 0.558 -1.716 0.570", "O 1.246 -2.305 -0.937", "O -0.866 -2.887 1.118", "O 1.922 -1.690 1.924", "H -3.028 2.115 -1.255", "H 1.171 3.635 -0.509", "H -1.169 -3.655 0.610", "H 2.852 -1.922 1.772"], "the reactants' complex": ["O -1.494 -1.000 -2.255", "Ta -1.688 -0.977 -0.502", "O -2.194 0.780 0.027", "O -3.050 -2.223 0.050", "O 0.034 -1.400 0.272", "Ta 1.855 -0.899 0.668", "O 2.924 -2.244 0.259", "O 2.031 -0.466 2.536", "O 2.411 0.562 -0.428", "F 1.116 2.818 -0.567", "F -1.122 2.892 -1.018", "H -1.843 1.613 -0.400", "H -3.523 -2.829 -0.541", "H 2.634 -0.907 3.155", "H 1.908 1.425 -0.461", "H 0.001 2.854 -0.795"], "saddle 1": ["O 1.425 -2.694 1.866", "Ta 0.092 -1.680 1.306", "O -1.500 -2.748 1.115", "O -0.152 -0.352 2.657", "O 0.567 -0.878 -0.378", "Ta 0.766 0.263 -1.914", "O 1.176 -0.754 -3.291", "O -0.890 1.121 -2.416", "O 2.176 1.542 -1.637", "F -1.517 1.731 1.958", "F -0.625 2.343 -0.055", "H -1.544 -3.701 1.286", "H -0.715 0.450 2.442", "H -1.186 1.731 -1.704", "H 2.992 1.580 -2.160", "H -1.065 2.046 0.925"], "intermediate 1": ["O 2.923 -2.306 -0.282", "Ta 2.023 -0.820 0.065", "O 2.898 0.698 -0.751", "O 1.981 -0.617 1.967", "O 0.240 -0.984 -0.585", "Ta -1.647 -0.507 -0.843", "O -2.641 -1.574 0.144", "O -2.869 0.836 -1.567", "O -1.193 1.016 0.578", "F -1.615 -1.454 -2.551", "F 0.005 0.844 2.626", "H 3.710 0.641 -1.278", "H 1.241 -0.021 2.314", "H -2.554 1.619 -2.045", "H -1.864 1.706 0.689", "H -0.638 0.922 1.519"], "saddle 2": ["O 0.889 2.023 -0.380", "Ta 0.079 1.595 1.161", "O -1.480 2.689 1.449", "O 1.288 1.781 2.649", "O -0.431 -0.191 0.981", "Ta -0.454 -1.849 -0.203", "O -1.322 -3.039 0.776", "O 0.172 -2.855 -1.803", "O -1.906 -1.083 -1.279", "F 1.008 0.227 -2.034", "F 1.428 -2.019 0.396", "H 0.981 0.991 -1.386", "H 2.229 2.006 2.572", "H 1.060 -3.240 -1.794", "H -1.727 -0.391 -1.934", "H -1.815 3.353 0.827"], "intermediate 2": ["O 2.098 -1.088 2.267", "Ta 0.417 -0.232 1.850", "O -0.799 -1.454 1.419", "O -0.189 0.834 3.342", "O 0.607 0.841 0.320", "Ta 0.118 1.119 -1.620", "O 1.114 2.543 -1.982", "O 1.387 -0.279 -2.204", "O -1.263 -0.846 -1.230", "F -1.534 1.991 -0.945", "F -0.874 0.975 -3.324", "H 2.258 -2.041 2.192", "H -1.054 0.738 3.770", "H 1.127 -1.211 -2.150", "H -2.208 -0.728 -1.411", "H -1.204 -1.160 -0.293"], "held point 1": ["O 1.030 -0.200 3.699", "Ta -0.014 -0.270 2.074", "O 0.744 -1.567 0.903", "O -1.837 -0.768 2.482", "O -0.004 1.298 1.272", "Ta -0.426 0.264 -2.296", "O -0.514 0.096 -4.050", "O 0.943 -1.085 -1.682", "O 0.883 1.708 -2.087", "F -1.666 -1.067 -1.542", "F -1.865 1.527 -1.825", "H 1.460 0.608 4.020", "H -2.601 -0.223 2.239", "H 0.864 -1.409 -0.083", "H 1.138 1.995 -1.196", "H 1.864 -0.907 -1.926"], "the products' complex": ["O -0.165 -1.253 -1.989", "Ta -1.791 -0.577 -1.177", "O -3.222 -0.904 -2.160", "O -1.638 1.318 -0.962", "O -2.044 -1.413 0.534", "Ta 1.431 0.340 1.420", "O -0.015 -0.474 2.051", "O 1.922 -0.466 -0.279", "O 0.506 1.870 0.520", "F 2.123 1.699 2.679", "F 2.881 -0.732 2.225", "H -0.087 -1.700 -2.846", "H -0.850 1.606 -0.411", "H 1.256 -0.748 -0.943", "H -1.337 -1.160 1.190", "H 1.030 2.596 0.147"]}, "notes_on_the_results": {"doubts": ["The highest point of the climb is held point 1, and no saddle, so the barrier is only a rough one."]}, "run_times": ["search by a learned potential (OrbMol-v2) plus a model of solvation, 5 runs (3 to 16 atoms): 32 to 1,187 s each on 16 vCPUs (AMD EPYC, Intel Xeon).", "convergence of saddles, with the descents to their ends, by B3LYP-D4 in C-PCM water, in PySCF, 4 runs (16 atoms): 375 to 782 s each on 8 vCPUs (AMD EPYC, Intel Xeon).", "relaxation of the lowest candidates by B3LYP-D4 in C-PCM water, in PySCF, 5 runs (13 to 16 atoms): 430 to 547 s each on 8 vCPUs (AMD EPYC, Intel Xeon).", "vibrations by B3LYP-D4 in C-PCM water, in PySCF, 8 runs (13 to 16 atoms): 232 to 476 s each on 16 vCPUs (AMD EPYC, Intel Xeon).", "def2-TZVPD single points in PySCF, in four functionals in SMD water, and in ωB97M-V also in C-PCM and a vacuum, 13 runs (2 to 16 atoms): 11 to 923 s each on 4 vCPUs (AMD EPYC).", "search by a learned potential (OrbMol-v2) plus a model of solvation, 4 runs (2 to 8 atoms): 11 to 170 s each on 4 vCPUs (AMD EPYC).", "relaxation of the lowest candidates by B3LYP-D4 in C-PCM water, in PySCF, 5 runs (2 to 8 atoms): 12 to 116 s each on 4 vCPUs (AMD EPYC).", "vibrations by B3LYP-D4 in C-PCM water, in PySCF, 4 runs (2 to 8 atoms): 6 to 147 s each on 4 vCPUs (AMD EPYC, Intel Xeon)."]}